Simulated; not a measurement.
{"formula": "Cu5As", "space_group": "Cmmm", "property": "Bader charges", "method": {"name": "r²SCAN, with Bader's analysis of the density", "program": "our DFT code", "known_error": "In our tests on over 100 crystals, our DFT code's and VASP's mean charges of an element differed by 0.01 e in the median, and by about 0.3 e at most, in perchlorates, where our DFT code's match a calculation with all the electrons."}, "notes": ["Sites are numbered by element in the order of the structure's list, and are given only where an element's atoms differ by 0.05 e or more.", "A Bader charge is not an oxidation state: in a salt it's usually smaller, and in an alloy it also counts how the atoms share the space.", "Our own script averages the atoms' charges, and gives any maximum of the density on a bond between two like atoms of a non-metal or metalloid to those atoms.", "Electrons between the atoms, as in an electride, count as an atom's unless the density has a maximum there."], "structure": {"cell": {"a": 3.648, "b": 11.063, "c": 3.652}, "sites": [["Cu", "2a", 0, 0, 0], ["Cu", "4i", 0, 0.3282, 0], ["Cu", "4j", 0, 0.1683, 0.5], ["As", "2c", 0.5, 0, 0.5]], "relaxed_in": "r²SCAN", "starting_structure": "a calculated one from the Alexandria database"}, "values": {"mean_charges_e": {"Cu": 0.09, "As": -0.44}, "charges_of_unlike_sites_e": {"Cu1": 0.15, "Cu2": 0.07, "Cu3": 0.07}, "mean_basin_volumes_Å3": {"Cu": 11.4, "As": 16.5}}, "ground_state": {"method": "r²SCAN", "program": "our DFT code", "energy_above_hull_meV_per_atom": 34, "magnetic_order": "none"}, "run_times": {"this_property": ["Our DFT code, r²SCAN single point with Bader charges (6 atoms, 1,200 k-points): 33 s on 4 vCPUs (AMD EPYC)."]}}